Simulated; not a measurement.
{"formula": "Ti7Nb3", "space_group": "Immm", "property": "a calculation that gave no result", "of": {"calculation": "magnetocrystalline anisotropy", "settings": {"functional": "r2SCAN", "self-consistent": false}}, "method": {"name": "magnetocrystalline anisotropy, for the crystal as relaxed in r²SCAN", "program": "dft"}, "caution": "The crystal's structure or ground state is in some doubt; see the notes after the results.", "structure": {"cell": {"a": 4.562, "b": 5.589, "c": 13.671}, "sites": [["Ti", "2a", 0, 0, 0], ["Ti", "4j", 0.5, 0, 0.3006], ["Ti", "8l", 0, 0.2475, 0.3983], ["Nb", "2d", 0.5, 0, 0.5], ["Nb", "4i", 0, 0, 0.1989]], "relaxed_in": "r²SCAN", "starting_structure": "a calculated one from the Alexandria database"}, "ground_state": {"method": "r²SCAN", "program": "dft", "energy_above_hull_meV_per_atom": 67, "magnetic_order": "ferromagnetic", "kind_of_order_is_decided_in_this_method": false}, "notes_on_the_results": {"notes": ["The anisotropy is not settled, since the spins' response to spin–orbit coupling could not be solved.", "The remaining notes are on the crystal's structure and ground state.", "The crystal's relaxation began in space group C2/m with 10 atoms in the primitive cell, and ended within 0.03 Å of the higher symmetry of space group Immm.", "The magnetic order is undecided, since the lowest states are too close to rank with confidence. DFT often gives a metal weak moments that the real one lacks, so this one's may not be real."]}, "run_times": {"this_calculation": ["r²SCAN single point with force-theorem magnetic anisotropy, stopped by an error (10 atoms, 243 k-points, spin-polarised): 62 s on 16 vCPUs (AMD EPYC)."]}}